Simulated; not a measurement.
{"formula": "Na4Ag2AsP", "space_group": "Amm2", "property": "effective masses", "method": {"name": "r²SCAN without spin–orbit coupling or phonons, as the bare bands' conductivity masses, averaged over each edge's carriers at 300 K", "program": "The DFT code and BoltzTraP2 26.3.1", "known_error": "In our tests against HSE06 with spin–orbit coupling, r²SCAN's mean masses were 8% off for the electrons of 12 semiconductors and 13% off for the holes of nine, which were mostly too light."}, "notes": ["A carrier's mass is the harmonic mean over directions.", "The distance to the next band is the least at one k-point, among the states within 0.1 eV of the edge.", "Coordinates of k are in the reciprocal axes of the conventional cell."], "values": {"electron_mass_mₑ": 0.3, "electron_masses_by_direction_mₑ": {"along a": 0.13, "along b": 0.7, "along c": 0.95}, "electron_density_of_states_mass_mₑ": 0.53, "effective_density_of_conduction_states_at_300_K_per_cm3": 9.7e+18, "conduction_bottom_at": "Γ", "distance_to_the_next_conduction_band_eV": 0.13, "hole_mass_mₑ": 0.65, "hole_masses_by_direction_mₑ": {"along a": 0.35, "along b": 0.89, "along c": 1.4}, "hole_density_of_states_mass_mₑ": 0.98, "effective_density_of_valence_states_at_300_K_per_cm3": 2.4e+19, "valence_top_at": "zone-boundary point k = (0, 1, 0)", "distance_to_the_next_valence_band_eV": 0.1}, "structure": {"cell": {"a": 5.578, "b": 8.704, "c": 7.273}, "sites": [["Na", "4d", 0, 0.1753, 0], ["Na", "4e", 0.5, 0.1766, 0.2859], ["Ag", "4c", 0.2507, 0, 0.6519], ["As", "2a", 0, 0, 0.3606], ["P", "2b", 0.5, 0, 0.9274]], "relaxed_in": "r²SCAN", "starting_structure": "a calculated one from the Open Quantum Materials Database"}, "ground_state": {"method": "r²SCAN", "program": "dft", "energy_above_hull_meV_per_atom": 1, "magnetic_order": "none"}, "notes_on_the_results": {"notes": ["The remaining notes are on the crystal's structure and ground state.", "At its size, the gap in r²SCAN is typically 20 to 40% too narrow, by our tests, and can be under half the real one."]}, "run_times": {"this_property": ["r²SCAN single point with band energies (8 atoms, 48 k-points, bands at 63 k-points): 14 s on 4 vCPUs (Intel Xeon).", "r²SCAN single point with band energies, 5 runs (8 atoms, 48 k-points): from 7 s (bands at 253 k-points) to 14 s (bands at 320 k-points) on 16 vCPUs (AMD EPYC), summing to 52 s.", "BoltzTraP2, band interpolation and Boltzmann transport (8 atoms, 4 bands, 807 irreducible k-points): 22 s on 4 vCPUs (Intel Xeon).", "Together these used 16 vCPU-minutes."]}}